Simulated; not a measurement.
{"formula": "Nb3IBr7", "space_group": "P3m1", "property": "effective masses", "method": {"name": "r²SCAN+rVV10 without spin–orbit coupling or phonons, as the bare bands' conductivity masses, averaged over each edge's carriers at 300 K", "program": "The DFT code and BoltzTraP2 26.3.1"}, "notes": ["A carrier's mass is the harmonic mean over directions.", "The distance to the next band is the least at one k-point, among the states within 0.1 eV of the edge.", "Spin–orbit coupling on its heavy atoms can change the masses markedly.", "The moments are held in their order, which a real crystal may have lost at 300 K. Another order, even of nearly the same energy, can halve or double a heavy mass.", "The remaining notes are on the crystal's structure and ground state.", "r²SCAN+rVV10 can choose the wrong magnetic order, or give one to a crystal that really has none."], "caution": "Some of these results are doubtful; see the notes after them.", "values": {"electron_mass_mₑ": 6.9, "electron_masses_by_direction_mₑ": {"in the ab plane": 5.5, "along c": 15}, "electron_density_of_states_mass_mₑ": 7.0, "effective_density_of_conduction_states_at_300_K_per_cm3": 4.7e+20, "distance_to_the_next_conduction_band_of_its_spin_eV": 0.11, "hole_mass_mₑ": 8.3, "hole_masses_by_direction_mₑ": {"in the ab plane": 6.6, "along c": 17}, "hole_density_of_states_mass_mₑ": 8.2, "effective_density_of_valence_states_at_300_K_per_cm3": 5.8e+20, "distance_to_the_next_valence_band_of_its_spin_eV": 0.67}, "structure": {"cell": {"a": 7.139, "c": 6.912}, "sites": [["Nb", "3d", 0.1351, 0.8649, 0], ["I", "1a", 0, 0, 0.3127], ["Br", "1b", "1/3", "2/3", 0.7925], ["Br", "3d", 0.502, 0.498, 0.2053], ["Br", "3d", 0.8324, 0.1676, 0.7484]], "relaxed_in": "r²SCAN+rVV10", "starting_structure": "a calculated one from the Alexandria database"}, "ground_state": {"method": "r²SCAN+rVV10", "program": "dft", "energy_above_hull_meV_per_atom": 10, "magnetic_order": "antiferromagnetic"}, "notes_on_the_results": {"notes": ["The gap of these bands, 0.57 eV, is well under HSE06's, 1.15, so their edges may be other states than the real ones, or have other shapes.", "The magnetic cell is twice as large as the crystal's primitive cell. That folds the bands, so the next band can be the same one, brought from another wavevector.", "The remaining notes are on the crystal's structure and ground state.", "Where a spin is spread over several atoms, as here, the gap in r²SCAN+rVV10 was typically about half of HSE06's in our tests."], "on_the_method": {"known_error": "We have no test on magnets or on bands as narrow as its electrons' and holes', whose masses depend strongly on the functional, and whose real carriers often hop as small polarons."}}, "run_times": {"this_property": ["r²SCAN+rVV10 single point with band energies, 4 runs (22 atoms, 72 k-points, spin-polarised): from 17 s (bands at 17 k-points) to 4.2 min (bands at 320 k-points) on 16 vCPUs, summing to 8.2 min.", "BoltzTraP2, band interpolation and Boltzmann transport (22 atoms, 8 bands, 82 irreducible k-points): 3 s on 4 vCPUs (Intel Xeon).", "Together these used 2.2 vCPU-hours."]}}